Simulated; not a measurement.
{"formula": "VPd3Pt4", "space_group": "I4/mmm", "property": "magnetic ground state among collinear orders", "method": {"name": "r²SCAN", "program": "dft", "known_error": "On metals of V to Ni other than oxides and halides in our tests, it told rightly whether a magnet has a net moment or is an antiferromagnet in 82 of 96, made strong magnets' net moments 14% too large on average, and gave moments to 13 of 22 that have no magnetic order. Its competing phases and elements may have used any of our builds. Put on one zero, their energies agreed within 0.13 meV per atom in nine of ten, but about one magnetic run in fifty ended in another state."}, "notes": ["The moments are spins alone, and a site's is that within a sphere whose radius is about 0.4 of its atom's shortest bond.", "A label such as Pd2 counts that element's sites, in the structure's order.", "The values with spin–orbit coupling rest on a further run, with no atom moved and the spins started along c. All the others leave it out.", "Plain r²SCAN's moments in the antiferromagnetic metals that we tested were about right where the measured ones are large, but 1 to 2 μB too high where those are about 2 μB or less. Plain r²SCAN also gives moments, small or large, to many metals that have no magnetic order."], "caution": "Some of these results are doubtful; see the notes after them.", "structure": {"cell": {"a": 3.896, "c": 15.641}, "sites": [["V", "2a", 0, 0, 0], ["Pd", "2b", 0, 0, 0.5], ["Pd", "4e", 0, 0, 0.2517], ["Pt", "8g", 0, 0.5, 0.1196]], "relaxed_in": "r²SCAN", "starting_structure": "a calculated one from the Alexandria database"}, "values": {"magnetic_order": "antiferromagnetic", "kind_of_order_is_decided_in_this_method": true, "net_moment_μB_per_formula_unit": 0.0, "site_moments_μB": {"V": [1.06, -1.06], "Pd2": [0.05, -0.05]}, "with_spin_orbit": {"sizes_of_spin_moments_μB": {"V": 1.03}}, "without_it_on_the_same_k_points": {"sizes_of_spin_moments_μB": {"V": 1.05}}, "list_of_orders": [{"order": "the ground state's order (spins opposed in all of the V–V pairs at 3.90 Å and half at 8.29 Å)", "energy_meV_per_magnetic_atom": -7.1}, {"order": "parallel spins", "energy_meV_per_magnetic_atom": 0}, {"order": "spins opposed in none of the V–V pairs at 3.90 Å and all at 8.29 Å", "energy_meV_per_magnetic_atom": 13.2}, {"order": "no moments", "energy_meV_per_magnetic_atom": 22}]}, "ground_state": {"method": "r²SCAN", "program": "dft", "energy_above_hull_meV_per_atom": 9}, "notes_on_the_results": {"notes": ["By their coarse meshes of k-points, the list's energies can be several meV off.", "Another structure of this formula, one built by analogy with a form of Pd₃Pt₄Cu, in space group C2/m, lies 8 meV per atom below the crystal.", "Spins are opposed in all of the V–V pairs at 3.90 Å and in none at 5.51 Å. The spins form alternating (110) layers, 2.8 Å apart.", "This is the lowest state found from six collinear starts. The list's distances and energies, per V, are from rougher runs with fewer k-points, on the structure relaxed from parallel spins. With the full k-points, and relaxed only where that promised a gain, this state lies 7.1 meV per V below parallel spins. Relaxing this order promised next to no gain, so its structure is the one to which the parallel start relaxed. The list leaves out further states, from +24 up."]}}